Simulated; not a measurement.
{"film": "amorphous Ga–Zn oxide (Ga:Zn = 1:5)", "defect": "one Cl in place of an O", "series": "Cl atoms in place of O in amorphous Ga–Zn oxide (Ga:Zn = 1:5), from site to site", "method": "Plane-wave PAW DFT in our DFT code, at the one k-point (¼, ¼, ¼) and at the film's own fixed lattice. r²SCAN found the structures, with the middle of a smooth cutoff at 330 eV in the searches and then at 540 eV. HSE06, DD-PBE0 and HISS are single points at those structures, at 510 eV. DD-PBE0 has 1/ε∞ = 0.288 of exact exchange, by the film's calculated ε∞, and HISS is a double range-separated hybrid. An even number of electrons was relaxed without spin, and then tested for a lower magnetic state in r²SCAN, but not in the hybrids. \"HSE06, relaxed\" is no single point, but has each structure converged again in HSE06. At each charge DFT relaxed starting structures about the site. Where a first round of those gave a form of the wanted sort, with an even number of electrons, a learned potential proposed more. The lowest form of that sort was taken, which needn't be the lowest in the cell. Where hops were searched, it then settled, step by step, into any lower minimum that it reaches with its charge kept, either over less than 0.2 eV or, if that minimum is no hop away, by a way no higher than its lowest hop. The film wasn't annealed about it. At +1 it's the ion Cl⁻ at the chosen O's site, or within 2.5 Å of it. At −1, r²SCAN searched for a form that traps two further electrons on metals, of which one lies within 4.2 Å of that site or of the ion. Where there is none, or the level (+1/−1) lies over the conduction edge, it's a shallow donor as far as this search shows, and any such trap is at most metastable. Its starts had the ion at or beside its site, so that form and level are for an ion that has had no time to diffuse away. Parting into a neutral vacancy and a distant ion is often lower, and is estimated apart, where both were calculated. That adds the vacancy's formation energy to that of the added ion that is its cell's lowest in r²SCAN, with no interaction or barrier. Charge 0 wasn't searched, since all three traps of one electron that we tested gave it to the band in a larger cell. A formation energy has the Fermi level at the same method's conduction edge, counts Cl from ½Cl₂ and O from ½O₂ at rest, and has Kumagai and Oba's correction for a charge's images. A level (q/q′) is the Fermi level at which those charges' lowest forms tie. Unless they say otherwise, levels are counted from the same method's conduction edge in the perfect cell, with its atoms at rest, so a positive one is in the band. The valence edge is that cell's highest filled level, and a level under it means that the holes would rather be in the band. Two charges' forms may lie at different places, and what is calculated from both then includes the energy of that move. The edges are from a 2×2×2 mesh through Γ. Electrons that spread over more than a quarter of the atoms are the band's, and give no value. Atoms' charges and spins, lengths and harmonic wavenumbers are r²SCAN's, the last with all but the defect's own atoms held. A free energy adds the ideal gases, those atoms' modes and an O₂'s spin states, less the chosen O's three modes for each O of the film that those atoms include or replace, and no other change in the film's vibrations or edges. To see whether the glass itself had relaxed, each of r²SCAN's forms was undone and relaxed, which can miss a gain. A form one hop away wasn't, and may include one. It's the end of a hop that was recorded, and others may end lower. In, Ga and Zn count as bonded to O, F or N within 2.65, 2.35 and 2.5 Å, and to Cl within 0.35 more. Two anions are bonded within 2.1 Å, or 2.3 with Cl. A metal's count of O leaves out an added O₂. Its bond to O is broken or made if it passes that length by 0.15 Å on both sides. Coordinates are in Å from the middle of the defect's anions, or from the O that has most of a lone hole, as are a form's distances to the chosen site and to other forms. The film's change leaves out any atom that is added or taken out, with its bonds.", "film's_making": "The film is modelled by 7 cubic, periodic and stoichiometric cells of 150 atoms, with no surface and no hydrogen of their own. A learned potential cooled each from a melt, at 30 K/ps from 1,900 to 700 K, at no pressure. Most compositions were cooled more slowly, but those like this one then tend to crystallise. 1 more of this film's cells was dropped for beginning to crystallise. r²SCAN relaxed the cells to zero pressure, though a cube keeps a shear stress of about 1 GPa, and aged them: it put a vacancy (neutral, and +2) or a proton at each O, or a hydride beside each metal atom, relaxed, undid that and relaxed again, and kept any form that was over 0.04 eV lower with no O–O or metal–metal bond. A wider search can still find lower ones. A sputtered or ALD film isn't made so, and its structure may differ.", "known_errors": "At 30 sites of ten such defects in three compositions, r²SCAN's search was repeated with up to twice the starts and other random shakes. Of their 55 forms, 51 kept their energy within 0.05 eV. The other four differed by 0.3 to 0.5 eV (20 to 35% of r²SCAN's mean gap), two each way, so a search can miss a lower form. The two that fell were among the five traps beside F or Cl, so the level (+1/−1) may well be too high, there by 0.15 eV. In cells four times as large, relaxed again in r²SCAN at the lower cutoff and with no new search, 55 formation energies moved by 0.13 eV, and 39 levels by 0.12 (root mean squares; both about 9% of that gap). Those of charged added O, of two holes and of two trapped electrons moved by up to 0.5. At the same structures, 16 r²SCAN levels differed in VASP by 0.04 eV, and 47 formation energies by 0.08 (root mean squares; 3 and 6% of that gap). At 15 sites this defect's formation energy at +1 was higher there, by 0.13 eV (9%) on average, for a reason that we haven't traced. From each method's conduction edge, 27 two-electron levels of added O, and of N, F or Cl in an O's place, lay on average 0.60 eV higher in r²SCAN than in the RPA with G₀W₀'s edge, and 0.42 higher in HSE06 (20 and 14% of G₀W₀'s gap). DD-PBE0's and HISS's differed from the RPA's by 2 and 4% of it (root mean squares).", "lab_check": "No energy or level of this defect in an amorphous film was compared with a measurement, so those and their trends with composition are unchecked. In crystals, the enthalpies of making ZnCl₂, GaCl₃ and InCl₃ from their metals' oxides and Cl₂, with O₂ given off, were compared with measured ones, at 298 K and with r²SCAN's harmonic modes. HSE06's were 0.06 eV off for each Cl (a root mean square; 25% of these small enthalpies), within our bar of 0.2 eV, r²SCAN's 28%, DD-PBE0's 24% and HISS's 9%. HSE06's changes between metals were off by 12% of the measured changes, within our bar of 50%. None has dispersion, which would lower these open crystals, so errors may cancel there. HSE06's gap of amorphous InGaZnO₄ is 21% under measured ones, and DD-PBE0's and HISS's are 8 to 9% over.", "cell": {"atoms": "Ga12 Zn60 O78", "side_Å": 12.34, "film's_density_g/cm³": 5.27}, "site": "cell 5, site 117 (Zn4), an O that was chosen at random, apart from its cell's others", "that_O_in_the_perfect_film": {"its_metals_(and_how_many_O_each_has)": "Zn at 1.90 Å (4 O), Zn at 1.95 Å (4 O), Zn at 1.99 Å (4 O), Zn at 2.06 Å (4 O)", "Bader_charge_e": -1.29, "electron's_potential_energy_over_the_mean_at_O_eV": -0.23, "atoms_within_3.5_Å_of_it_xyz": "O 0.00 0.00 0.00; Zn -0.26 0.55 1.80; Zn -0.17 -1.94 -0.02; Zn -0.62 1.13 -1.52; Zn 1.91 0.11 -0.78; O 1.34 1.47 -2.08; O 2.66 0.93 0.76; O -2.38 0.32 -1.72; Zn -3.02 0.60 0.30; O -1.31 -2.49 -1.54; Zn 1.72 2.61 0.98; O 2.63 -1.58 -1.16; O -2.24 1.28 2.04; O -0.13 -0.76 3.22; O -1.75 -2.46 1.36; O 0.91 -2.97 1.24; O 0.41 2.32 2.43"}, "cell's_gap_eV": {"r²SCAN": 1.3, "HSE06": 2.52, "DD-PBE0": 3.59, "HISS": 3.4, "HSE06, relaxed": 2.54}, "calculated_static_permittivity_in_the_correction": 11.1, "charges": [{"charge": "+1", "starting_structures": "34", "it_is": "a chloride ion", "its_anions": [{"atom": "Cl", "its_metals_(and_how_many_O_each_has)": "Zn at 2.23 Å (3 O), Zn at 2.48 Å (4 O), Zn at 2.74 Å (4 O), Zn at 2.76 Å (4 O), Zn at 2.80 Å (4 O)", "Bader_charge_e": -0.65}], "from_the_chosen_site_Å": 0.31, "film's_change": {"furthest_move": "O by 0.96 Å", "move_over_0.5_Å": "2 O and 5 Zn", "bonds_broken": "4 Zn–O", "bonds_made": "6 Zn–O"}, "atoms_within_3.5_Å_xyz": "Cl 0.00 0.00 0.00; Zn -0.09 0.51 2.17; Zn 0.72 -2.32 -0.49; Zn -2.66 0.59 0.28; Zn -0.60 1.26 -2.38; Zn 2.51 0.22 -1.21; O -2.22 0.32 -1.87; O 1.38 1.47 -2.28; O 2.93 0.85 0.56; O -0.95 -2.58 -1.55; O -1.98 1.26 2.13; Zn 1.92 2.48 0.88; O 2.66 -1.69 -1.13; O -1.52 -2.58 1.53; Zn -2.41 -2.39 -0.12; O 0.69 2.30 2.43", "its_own_atoms'_wavenumbers_cm⁻¹": [283, 172, 156], "formation_energy_eV": {"r²SCAN": 1.35, "HSE06": 1.76, "DD-PBE0": 2.18, "HISS": 2.18, "HSE06, relaxed": 1.77}, "of_which_the_images'_correction_in_r²SCAN_eV": 0.08, "to_add_for_a_free_energy_eV": {"against": "1 bar of Cl₂ and 0.2 bar of O₂"}}, {"charge": "−1", "starting_structures": "43, of which 30 shared their charge with a band, or had no bond to hold it", "it_is": "a chloride ion, with two electrons trapped near it", "its_anions": [{"atom": "Cl", "its_metals_(and_how_many_O_each_has)": "Zn at 2.38 Å (2 O), Zn at 2.41 Å (3 O), Zn at 2.60 Å (4 O), Zn at 2.77 Å (4 O)", "Bader_charge_e": -0.67}], "trapped_electrons": {"of_the_highest_filled_level": "Zn with 2 O has 16% (and gains 0.53 e), Zn with 3 O has 13% (and gains 0.39 e), Zn with 3 O has 12% (and gains 0.27 e)", "closest_of_those_metals": "Zn–Zn at 2.40 Å, against 2.97 in the perfect film"}, "from_the_chosen_site_Å": 0.94, "film's_change": {"furthest_move": "O by 1.55 Å", "move_over_0.5_Å": "4 O and 5 Zn", "bonds_broken": "7 Zn–O", "bonds_made": "1 Ga–O and 5 Zn–O"}, "atoms_within_3.5_Å_xyz": "Cl 0.00 0.00 0.00; Zn 1.55 0.55 1.72; Zn -2.24 0.74 0.52; Zn 1.18 -2.23 -0.65; Zn 0.10 1.27 -2.46; O -1.55 0.32 -2.34; Zn 2.78 0.33 -0.68; Zn -1.83 -2.34 -0.21; O -1.64 1.55 2.16; O -0.42 -2.63 -1.69; O -1.08 -2.65 1.48; O 0.86 -0.62 3.10; O -3.21 -0.86 0.12; O 2.13 1.49 -2.20; O 2.76 -1.45 -1.49", "its_own_atoms'_wavenumbers_cm⁻¹": [252, 187, 139], "trapped_electrons'_Kohn–Sham_level_from_the_conduction_edge_eV": {"r²SCAN": -0.41, "HSE06": -1.1, "DD-PBE0": -2.04, "HISS": -1.6, "HSE06, relaxed": -1.07}, "formation_energy_eV": {"r²SCAN": 2.86, "HSE06": 2.82, "DD-PBE0": 2.4, "HISS": 2.74, "HSE06, relaxed": 2.8}, "of_which_the_images'_correction_in_r²SCAN_eV": 0.15, "to_add_for_a_free_energy_eV": {"against": "1 bar of Cl₂ and 0.2 bar of O₂"}}], "between_the_charges'_forms_in_r²SCAN_Å": {"+1 and −1": 0.6}, "levels_from_the_conduction_edge_eV": {"(+1/−1)": {"r²SCAN": 0.76, "HSE06": 0.53, "DD-PBE0": 0.11, "HISS": 0.28, "HSE06, relaxed": 0.52}}, "stablest_of_these_charges_at_the_conduction_edge,_before_any_hop": {"r²SCAN": "+1", "HSE06": "+1", "DD-PBE0": "+1", "HISS": "+1", "HSE06, relaxed": "+1"}, "those_methods_agree_on_it": true, "formation_energy_of_this_site's_bare_vacancy,_before_any_settling_elsewhere,_by_charge_eV": {"+2": {"r²SCAN": 3.86, "HSE06": 4.27, "DD-PBE0": 5.29, "HISS": 5.53, "HSE06, relaxed": 4.27}, "0": {"r²SCAN": 3.8, "HSE06": 3.65, "DD-PBE0": 3.75, "HISS": 4.13, "HSE06, relaxed": 3.63}}, "energy_of_filling_it_from_½Cl₂,_with_electrons_at_the_conduction_edge_eV": {"from charge 0 to +1": {"r²SCAN": -2.46, "HSE06": -1.89, "DD-PBE0": -1.57, "HISS": -1.96, "HSE06, relaxed": -1.87}, "from charge +2 to +1": {"r²SCAN": -2.51, "HSE06": -2.51, "DD-PBE0": -3.1, "HISS": -3.35, "HSE06, relaxed": -2.51}}, "if_it_parts_into_that_vacancy_and_a_distant_ion": {"added_ions_compared_in_this_cell": 1, "formation_energy_of_the_lowest_at_−1_eV": {"r²SCAN": -1.26, "HSE06": -1.21, "DD-PBE0": -1.75, "HISS": -1.88, "HSE06, relaxed": -1.22}, "its_sum_with_the_neutral_vacancy's_eV": {"r²SCAN": 2.55, "HSE06": 2.44, "DD-PBE0": 2.0, "HISS": 2.25, "HSE06, relaxed": 2.41}, "that_sum_over_the_searched_form_at_−1_eV": {"r²SCAN": -0.32, "HSE06": -0.38, "DD-PBE0": -0.41, "HISS": -0.49, "HSE06, relaxed": -0.39}, "level_(+1/−1)_with_that_sum,_from_the_conduction_edge_eV": {"r²SCAN": 0.6, "HSE06": 0.34, "DD-PBE0": -0.09, "HISS": 0.04, "HSE06, relaxed": 0.32}}, "notes": ["At charge −1, in r²SCAN, the highest filled level lies within 0.55 eV of the conduction edge, so in a larger cell the band may take its electrons.", "At charge −1, the film doesn't go back once the defect is undone, but in r²SCAN stays 0.31 eV over where it began.", "In r²SCAN, HSE06, DD-PBE0, HISS and relaxed HSE06 it's a shallow donor here, unless the ion can leave its site behind, and this form at −1 is at most metastable."], "note_on_the_runs": "A run of rough relaxations has up to four, with the time of all and the steps of the longest.", "run_times": ["rough r²SCAN relaxations of a search, in our DFT code, 38 runs (150 atoms): 62 to 3,649 s each on 4 vCPUs (AMD EPYC, Intel Xeon).", "relaxations with a learned potential, and not DFT (150 atoms): 5 s on one shared H100.", "r²SCAN relaxation and single point, in our DFT code, 4 runs (150 atoms): 157 to 701 s each on 8 vCPUs (AMD EPYC, Intel Xeon).", "single points in HSE06, DD-PBE0, HISS, with the search for lower states, in our DFT code, 2 runs (150 atoms): 37 to 46 s each on one H100.", "HSE06 relaxation and single point, in our DFT code, 2 runs (150 atoms): 21 to 50 s each on one H100.", "r²SCAN force constants by finite differences, in our DFT code, 3 runs (150 atoms): 154 to 217 s each on 8 vCPUs (AMD EPYC).", "the molecule Cl₂ in each method, with its modes, in our DFT code (2 atoms): 319 s on 8 vCPUs (Intel Xeon).", "the molecule O₂ in each method, in our DFT code (2 atoms): 270 s on 8 vCPUs (AMD EPYC).", "single points in HSE06, DD-PBE0, HISS, with the search for lower states, in our DFT code (150 atoms): 496 s on 16 vCPUs (AMD EPYC).", "HSE06 relaxation and single point, in our DFT code (150 atoms): 290 s on 16 vCPUs (AMD EPYC).", "single points in r²SCAN, HSE06, DD-PBE0, HISS, with the search for lower states, in our DFT code (150 atoms): 4,962 s on 16 vCPUs (Intel Xeon).", "single points in HSE06, with the search for lower states, in our DFT code (150 atoms): 33 s on one H100."]}